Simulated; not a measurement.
{"formula": "TiFe", "space_group": "Pm-3m", "property": "optical response and colour of a metal", "method": {"name": "r²SCAN", "program": "dft", "known_error": "In our tests on 21 metals, its reflectance near 633 nm missed the measured one by 4 percentage points in the median, but by 19 to 28 in copper, TiN and AuAl₂, and in an earlier test by 38 in VN."}, "notes": ["The spectrum is that of independent particles, without local fields or spin–orbit coupling. The free electrons' damping isn't calculated, but taken as 0.1 eV. The transitions between bands are smeared by 0.1 eV, and their lifetimes, which would smooth peaks and dips, are left out.", "A reflectance is a flat surface's at normal incidence, and the colour is that of its mirror reflection in daylight. They and ε are means over polarisations. The film is free-standing and has that mean ε, and the sunlight is AM1.5G. The sphere is far smaller than the wavelength, and a value for a range is a mean over photon energy.", "The lowest plasmon is taken as the first energy at which ε₁ rises through zero with an ε₂ under 2, or under 5 if that zero is sharp. The strongest peak of energy loss can lie far higher. Over 8 eV ε₁ often grazes zero, so the plasmon can be many eV wide, and another zero could have counted. Its energy hasn't been tested against measurement."], "values": {"unscreened_plasma_energy_of_free_electrons_eV": 3.72, "lowest_plasmon_eV": 10.3, "interband_onset_eV": null, "reflectance_percent": {"450 nm": 61, "550 nm": 59, "633 nm": 59, "650 nm": 59}, "permittivity_at_633_nm": {"ε1": 25, "ε2": 38}, "interband_ε2": {"0.5 eV": 16, "0.75 eV": 18, "1 eV": 18, "1.25 eV": 17, "1.5 eV": 21, "2 eV": 39, "3 eV": 33, "5 eV": 10}, "colour_CIELAB": {"L*": 81, "a*": 1, "b*": -1, "C*": 1}, "sunlight_absorbed_by_an_opaque_piece_percent": 44, "daylight_through_a_10_nm_film_percent": 10, "absorption_of_a_small_sphere_in_water_um2_per_um3": {"400 to 700 nm": 6.3, "700 to 1350 nm": 2.4}, "mean_interband_ε2_from_800_to_2500_nm": 18}, "structure": {"cell": {"a": 2.938}, "sites": [["Ti", "1a", 0, 0, 0], ["Fe", "1b", 0.5, 0.5, 0.5]], "relaxed_in": "r²SCAN", "starting_structure": "a measured one from the Crystallography Open Database"}, "ground_state": {"method": "r²SCAN", "program": "dft", "energy_above_hull_meV_per_atom": 0, "magnetic_order": "none"}, "notes_on_the_results": {"notes": ["The mean ε₁ first rises through zero at 0.60 eV, but with an ε₂ of 21 that is too damped to count as a plasmon. The lowest zero that is sharp, or has little loss, is the plasmon at 10.30 eV.", "Up to 8 eV, the mean ε₂ of the transitions between bands has local peaks of 39 at 2.1 eV, 31 at 4.3 eV and 4.6 at 7.2 eV. It is already over 1 at 0.3 eV, the lowest energy that is looked at, so no onset is given. A clear window, in which it stays under 1 just above the plasmon, is looked for only where the plasmon lies under 5 eV.", "Between 0.5 and 5 eV, a small sphere of it in water absorbs with its most prominent peak at 3.84 eV, where its cross-section for each volume is 25 μm² per μm³ and ε is −2.4 + 16i. The sphere's plasmon needs ε₁ near −3.5 and a small ε₂."]}, "run_times": {"this_property": ["r²SCAN single point with independent-particle optics (2 atoms, 2,916 k-points, 19 empty bands): 49 s on 4 vCPUs (Intel Xeon)."]}}